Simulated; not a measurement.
{"formula": "Sr3LaCr2Mo2O12", "space_group": "Pm", "property": "infrared spectrum", "method": {"name": "r²SCAN+U (U = 1 eV on Cr and 2.7 eV on Mo), from the harmonic vibrations at Γ and the Born charges, with those charges from Berry phases, and with the electronic permittivity in HSE06", "program": "dft", "known_error": "In our tests of r²SCAN on 200 measured infrared and Raman lines of 41 crystals, half of the frequencies were within 1.6% and nine in ten within 7%, soft ones worst, but no intensity was compared with a measurement; none of those tests was on a magnet."}, "notes": ["In our tests HSE06's electronic permittivity was 5% below the measured one in MnO, and 7 to 25% below PBEsol+U's in four oxides.", "By symmetry, the optical modes are 34A′ + 23A″, seen in both Raman and infrared spectra.", "Only a few kinds of bond are examined in naming a mode's motion, so it may also stretch others.", "The lines are at their harmonic, transverse frequencies, and a negative one is imaginary. Stability away from Γ wasn't calculated. Intensities are areas, averaged over directions and for a mole of the formula as it's written. A relative one has the largest as 100. Brackets give the direction of the field that is absorbed. Only the main shares of the kinetic energy are given.", "The remaining notes are on the crystal's structure and ground state.", "The gap in r²SCAN+U may be too narrow, but a U on Mo or W can also open a gap in a crystal that is really a metal.", "r²SCAN+U can choose the wrong magnetic order, or give one to a crystal that really has none."], "caution": "Some of these results are doubtful; see the notes after them.", "values": {"infrared_active_lines": 57, "strongest_line_cm-1": null, "as_calculated_for_the_unstable_structure": {"strongest_line_cm-1": 591, "its_intensity_km_per_mol": 3164, "total_intensity_km_per_mol": 25420, "highest_polar_longitudinal_frequency_cm-1": 804, "lines": [{"frequency_cm-1": -51, "symmetry": "A″ (∥ b)", "relative_intensity": 0, "raman_active": true, "kinetic_energy": "O 59%, Sr 30%"}, {"frequency_cm-1": 37, "symmetry": "A″ (∥ b)", "relative_intensity": 0, "raman_active": true, "kinetic_energy": "O 96%"}, {"frequency_cm-1": 63, "symmetry": "A″ (∥ b)", "relative_intensity": 0, "raman_active": true, "kinetic_energy": "O 99%"}, {"frequency_cm-1": 85, "symmetry": "A′ (⊥ b)", "relative_intensity": 0, "raman_active": true, "kinetic_energy": "Sr 57%, La 30%"}, {"frequency_cm-1": 107, "symmetry": "A″ (∥ b)", "relative_intensity": 1, "raman_active": true, "kinetic_energy": "Sr 48%, La 34%"}, {"frequency_cm-1": 110, "symmetry": "A′ (⊥ b)", "relative_intensity": 0, "raman_active": true, "kinetic_energy": "La 49%, Sr 42%"}, {"frequency_cm-1": 122, "symmetry": "A″ (∥ b)", "relative_intensity": 6, "raman_active": true, "kinetic_energy": "Sr 68%, La 16%"}, {"frequency_cm-1": 124, "symmetry": "A′ (⊥ b)", "relative_intensity": 0, "raman_active": true, "kinetic_energy": "Sr 73%, Mo 16%"}, {"frequency_cm-1": 133, "symmetry": "A′ (⊥ b)", "relative_intensity": 5, "raman_active": true, "kinetic_energy": "Sr 75%"}, {"frequency_cm-1": 138, "symmetry": "A′ (⊥ b)", "relative_intensity": 7, "raman_active": true, "kinetic_energy": "Sr 50%, La 33%"}, {"frequency_cm-1": 139, "symmetry": "A″ (∥ b)", "relative_intensity": 4, "raman_active": true, "kinetic_energy": "O 42%, Sr 38%, La 17%"}, {"frequency_cm-1": 143, "symmetry": "A″ (∥ b)", "relative_intensity": 17, "raman_active": true, "kinetic_energy": "Sr 67%, O 18%"}, {"frequency_cm-1": 145, "symmetry": "A′ (⊥ b)", "relative_intensity": 2, "raman_active": true, "kinetic_energy": "Sr 74%"}, {"frequency_cm-1": 147, "symmetry": "A′ (⊥ b)", "relative_intensity": 14, "raman_active": true, "kinetic_energy": "Sr 72%"}, {"frequency_cm-1": 162, "symmetry": "A″ (∥ b)", "relative_intensity": 0, "raman_active": true, "kinetic_energy": "Mo 37%, O 31%, Cr 24%"}, {"frequency_cm-1": 166, "symmetry": "A′ (⊥ b)", "relative_intensity": 4, "raman_active": true, "kinetic_energy": "Cr 26%, O 25%, Mo 24%"}, {"frequency_cm-1": 169, "symmetry": "A′ (⊥ b)", "relative_intensity": 13, "raman_active": true, "kinetic_energy": "Sr 54%, Mo 19%, O 16%"}, {"frequency_cm-1": 196, "symmetry": "A′ (⊥ b)", "relative_intensity": 3, "raman_active": true, "kinetic_energy": "O 48%, Mo 39%"}, {"frequency_cm-1": 201, "symmetry": "A″ (∥ b)", "relative_intensity": 0, "raman_active": true, "kinetic_energy": "O 96%"}, {"frequency_cm-1": 202, "symmetry": "A′ (⊥ b)", "relative_intensity": 2, "raman_active": true, "kinetic_energy": "O 51%, Mo 33%"}, {"frequency_cm-1": 247, "symmetry": "A″ (∥ b)", "relative_intensity": 1, "raman_active": true, "kinetic_energy": "O 72%, Cr 16%"}, {"frequency_cm-1": 261, "symmetry": "A′ (⊥ b)", "relative_intensity": 0, "raman_active": true, "kinetic_energy": "O 68%, Cr 24%"}, {"frequency_cm-1": 270, "symmetry": "A′ (⊥ b)", "relative_intensity": 14, "raman_active": true, "kinetic_energy": "O 59%, Cr 33%"}, {"frequency_cm-1": 274, "symmetry": "A″ (∥ b)", "relative_intensity": 9, "raman_active": true, "kinetic_energy": "O 94%"}, {"frequency_cm-1": 276, "symmetry": "A″ (∥ b)", "relative_intensity": 2, "raman_active": true, "kinetic_energy": "O 94%"}, {"frequency_cm-1": 287, "symmetry": "A″ (∥ b)", "relative_intensity": 2, "raman_active": true, "kinetic_energy": "O 98%"}, {"frequency_cm-1": 298, "symmetry": "A′ (⊥ b)", "relative_intensity": 3, "raman_active": true, "kinetic_energy": "O 54%, Cr 21%, Mo 17%"}, {"frequency_cm-1": 311, "symmetry": "A″ (∥ b)", "relative_intensity": 13, "raman_active": true, "kinetic_energy": "O 82%, Mo 17%"}, {"frequency_cm-1": 314, "symmetry": "A′ (⊥ b)", "relative_intensity": 31, "raman_active": true, "kinetic_energy": "O 78%, Mo 19%"}, {"frequency_cm-1": 320, "symmetry": "A′ (⊥ b)", "relative_intensity": 12, "raman_active": true, "kinetic_energy": "O 78%"}, {"frequency_cm-1": 329, "symmetry": "A′ (⊥ b)", "relative_intensity": 40, "raman_active": true, "kinetic_energy": "O 54%, Mo 39%"}, {"frequency_cm-1": 332, "symmetry": "A″ (∥ b)", "relative_intensity": 48, "raman_active": true, "kinetic_energy": "O 68%, Mo 29%"}, {"frequency_cm-1": 335, "symmetry": "A′ (⊥ b)", "relative_intensity": 12, "raman_active": true, "kinetic_energy": "O 70%, Cr 16%"}, {"frequency_cm-1": 336, "symmetry": "A″ (∥ b)", "relative_intensity": 0, "raman_active": true, "kinetic_energy": "O 72%, Cr 20%"}, {"frequency_cm-1": 345, "symmetry": "A′ (⊥ b)", "relative_intensity": 59, "raman_active": true, "kinetic_energy": "O 62%, Cr 24%"}, {"frequency_cm-1": 357, "symmetry": "A″ (∥ b)", "relative_intensity": 7, "raman_active": true, "kinetic_energy": "O 96%"}, {"frequency_cm-1": 360, "symmetry": "A″ (∥ b)", "relative_intensity": 17, "raman_active": true, "kinetic_energy": "Cr 65%, O 22%"}, {"frequency_cm-1": 364, "symmetry": "A′ (⊥ b)", "relative_intensity": 23, "raman_active": true, "kinetic_energy": "Cr 55%, O 24%, Mo 21%"}, {"frequency_cm-1": 371, "symmetry": "A′ (⊥ b)", "relative_intensity": 47, "raman_active": true, "kinetic_energy": "Cr 54%, O 39%"}, {"frequency_cm-1": 385, "symmetry": "A′ (⊥ b)", "relative_intensity": 2, "raman_active": true, "kinetic_energy": "O 95%"}, {"frequency_cm-1": 402, "symmetry": "A′ (⊥ b)", "relative_intensity": 1, "raman_active": true, "kinetic_energy": "O 98%"}, {"frequency_cm-1": 414, "symmetry": "A″ (∥ b)", "relative_intensity": 7, "raman_active": true, "kinetic_energy": "Cr 39%, O 37%, Mo 19%"}, {"frequency_cm-1": 428, "symmetry": "A′ (⊥ b)", "relative_intensity": 3, "raman_active": true, "kinetic_energy": "O 55%, Cr 28%"}, {"frequency_cm-1": 442, "symmetry": "A′ (⊥ b)", "relative_intensity": 0, "raman_active": true, "kinetic_energy": "O 94%"}, {"frequency_cm-1": 457, "symmetry": "A″ (∥ b)", "relative_intensity": 0, "raman_active": true, "kinetic_energy": "O 99%", "motion": "stretches Mo–O and Cr–O"}, {"frequency_cm-1": 484, "symmetry": "A′ (⊥ b)", "relative_intensity": 1, "raman_active": true, "kinetic_energy": "O 66%, Cr 25%"}, {"frequency_cm-1": 540, "symmetry": "A″ (∥ b)", "relative_intensity": 35, "raman_active": true, "kinetic_energy": "O 94%", "motion": "stretches Mo–O and Cr–O"}, {"frequency_cm-1": 547, "symmetry": "A′ (⊥ b)", "relative_intensity": 15, "raman_active": true, "kinetic_energy": "O 99%", "motion": "stretches Mo–O and Cr–O"}, {"frequency_cm-1": 555, "symmetry": "A′ (⊥ b)", "relative_intensity": 16, "raman_active": true, "kinetic_energy": "O 94%", "motion": "stretches Mo–O and Cr–O"}, {"frequency_cm-1": 560, "symmetry": "A″ (∥ b)", "relative_intensity": 92, "raman_active": true, "kinetic_energy": "O 93%", "motion": "stretches Mo–O and Cr–O"}, {"frequency_cm-1": 573, "symmetry": "A′ (⊥ b)", "relative_intensity": 91, "raman_active": true, "kinetic_energy": "O 94%", "motion": "stretches Mo–O and Cr–O"}, {"frequency_cm-1": 574, "symmetry": "A′ (⊥ b)", "relative_intensity": 19, "raman_active": true, "kinetic_energy": "O 90%", "motion": "stretches Mo–O and Cr–O"}, {"frequency_cm-1": 591, "symmetry": "A′ (⊥ b)", "relative_intensity": 100, "raman_active": true, "kinetic_energy": "O 92%", "motion": "stretches Mo–O and Cr–O"}, {"frequency_cm-1": 624, "symmetry": "A″ (∥ b)", "relative_intensity": 4, "raman_active": true, "kinetic_energy": "O 100%", "motion": "stretches Mo–O and Cr–O"}, {"frequency_cm-1": 714, "symmetry": "A′ (⊥ b)", "relative_intensity": 0, "raman_active": true, "kinetic_energy": "O 99%", "motion": "stretches Mo–O and Cr–O"}, {"frequency_cm-1": 748, "symmetry": "A′ (⊥ b)", "relative_intensity": 0, "raman_active": true, "kinetic_energy": "O 100%", "motion": "stretches Mo–O and Cr–O"}, {"frequency_cm-1": 804, "symmetry": "A′ (⊥ b)", "relative_intensity": 0, "raman_active": true, "kinetic_energy": "O 100%", "motion": "stretches Mo–O and Cr–O"}]}}, "structure": {"cell": {"a": 5.616, "b": 5.566, "c": 7.787, "beta": 90.37}, "sites": [["Sr", "1a", 0, 0, 0], ["Sr", "1a", 0.0051, 0, 0.497], ["Sr", "1b", 0.4949, 0.5, 0.499], ["La", "1b", 0.5036, 0.5, 0.0006], ["Cr", "1a", 0.5002, 0, 0.2483], ["Cr", "1b", 1.0001, 0.5, 0.7491], ["Mo", "1a", 0.4987, 0, 0.7469], ["Mo", "1b", 1.0013, 0.5, 0.2511], ["O", "1a", 0.4535, 0, 0.994], ["O", "1a", 0.5491, 0, 0.5062], ["O", "1b", 0.0713, 0.5, 0.9954], ["O", "1b", 0.9412, 0.5, 0.5038], ["O", "2c", 0.251, 0.2509, 0.7239], ["O", "2c", 0.2564, 0.249, 0.2719], ["O", "2c", 0.7419, 0.2516, 0.2174], ["O", "2c", 0.7448, 0.2557, 0.7851]], "relaxed_in": "r²SCAN+U (U = 1 eV on Cr and 2.7 eV on Mo)", "starting_structure": "a calculated one from the Materials Project"}, "ground_state": {"method": "r²SCAN+U", "program": "dft", "energy_above_hull_meV_per_atom": 15, "magnetic_order": "ferrimagnetic"}, "notes_on_the_results": {"notes": ["The second strongest line, at 560 cm⁻¹, is 92% as strong as the strongest, so a small error could make them change places. No line or strength counts as a value, since the structure is unstable.", "The Born charges, as means over directions and each element's atoms, are 2.58 for Sr, 4.31 for La, 4.07 for Cr, 6.18 for Mo and −2.71 for O. A line's dipole needn't follow from the mean Born charges, since their principal values run from 4.82 to 8.03 for Mo and from −5.03 to −1.45 for O.", "An imaginary frequency means that in r²SCAN+U the crystal would distort along that vibration. Moving the atoms along the vibration at 51i cm⁻¹ would lower the space group to P1."]}, "run_times": {"this_property": ["r²SCAN+U finite-difference Γ-point phonons with their ground state (20 atoms, 96 k-points, spin-polarised): 42 min on 16 vCPUs (Intel Xeon).", "r²SCAN+U single point with Berry-phase polarisation, 73 runs (20 atoms, 245 k-points, spin-polarised): 28 s to 4.2 min each on 16 vCPUs, summing to 1.9 h.", "HSE06 single point (20 atoms, 36 k-points, spin-polarised): 5.9 min on 16 vCPUs (AMD EPYC).", "HSE06 DFPT permittivity and Born charges with their ground state (20 atoms, 36 k-points, further k-points of its own for the field's response, spin-polarised): 17 min on 32 vCPUs (Intel Xeon).", "Together these used 53 vCPU-hours."]}}